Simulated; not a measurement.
{"formula": "C11H10O4", "space_group": "P-1", "property": "relaxed structure and formation energy", "method": {"name": "r²SCAN+rVV10", "program": "dft", "known_error": "On molecular and organic crystals with hydrogen in our tests, none with a Hubbard U, it put 14 formation energies 0.1 eV per atom below their measured enthalpies, and made volumes 5% too small, on average. Its competing phases and elements may have used any of our builds. Put on one zero, their energies agreed within 0.13 meV per atom in nine of ten, but about one magnetic run in fifty ended in another state."}, "notes": ["The hull is built from a list of measured and predicted phases of these elements, in the same method. Most of those were relaxed by a learned potential and then loosely by DFT, which in a few left the potential's cell as it was.", "The formation energy leaves out zero-point energy, which matters with so much hydrogen.", "The cohesive energy is relative to free atoms, and not to free molecules.", "An organic compound can lie far above the hull and still keep, since its bonds change only over high barriers.", "The groups are judged by their atoms' distances, and leave out bonds to metals.", "A label such as C1 counts that element's sites, in the structure's order.", "The formation energy is relative to graphite, H₂ molecules and O₂ molecules.", "Our list of phases has no other structure of this formula, so none was compared.", "In a crystal of molecules, the gap in r²SCAN+rVV10 was typically 35 to 45% narrower than by G₀W₀ in our tests."], "values": {"formation_energy_eV_per_atom": -0.289, "energy_above_hull_meV_per_atom": 249, "cohesive_energy_eV_per_atom": 5.07, "band_gap_eV": 2.31, "gap_is_direct": false, "least_direct_gap_eV": 2.43, "density_g_per_cm3": 1.51, "volume_Å3_per_atom": 9.09, "magnetic_order": "none", "covalent_groups_of_non_metals_per_formula_unit": {"C11H10O4": 1}, "dimensions_of_bonding": 0, "is_polar": false, "nearest_neighbours_Å": {"H–O": 1.02, "C–H": 1.08, "C–O": 1.23, "C–C": 1.34}, "neighbours": {"C1 and C6": "3 C at 1.34 to 1.51 Å", "C2": "2 H at 1.09 Å (108° apart) and 2 C at 1.50 and 1.51 Å (C–C–C 113°)", "C3": "2 H at 1.08 Å (118° apart) and 1 C at 1.34 Å", "C4": "2 H at 1.09 Å (112° apart) and 2 O at 1.43 and 1.44 Å (O–C–O 107°)", "C5": "2 O at 1.23 and 1.32 Å (123° apart) and 1 C at 1.48 Å", "C7, C8 and C10": "1 H at 1.08 Å and 2 C at 1.37 to 1.41 Å (C–C–C 117 to 122°)", "C9 and C11": "1 O at 1.37 Å and 2 C at 1.37 to 1.39 Å", "H1, H2, H3, H4, H5, H6, H7, H8 and H9": "1 C at 1.08 to 1.09 Å", "H10": "1 O at 1.02 Å, facing 1 O at 1.56 Å (O–H···O 177°)", "O1 and O4": "2 C at 1.37 to 1.44 Å (106° apart)", "O2": "1 H at 1.02 Å and 1 C at 1.32 Å", "O3": "1 C at 1.23 Å"}, "lowest_mixture_of_other_formulas": [{"formula": "H2O", "space_group": "R-3", "share_of_atoms": 0.48, "formation_energy_eV_per_atom": -1.067, "structure_is_from": "the Materials Project"}, {"formula": "C", "share_of_atoms": 0.42}, {"formula": "CH4", "space_group": "I-43m", "share_of_atoms": 0.1, "formation_energy_eV_per_atom": -0.258, "structure_is_from": "the Materials Project"}], "energy_above_that_mixture_meV_per_atom": 249}, "structure": {"cell": {"a": 4.764, "b": 8.86, "c": 11.639, "alpha": 111.36, "beta": 91.62, "gamma": 95.35}, "sites": [["C", "2i", -0.0072, 0.093, 0.3382], ["C", "2i", 0.0018, 0.27, 0.3571], ["C", "2i", 0.2023, 0.0212, 0.7365], ["C", "2i", 0.2348, 0.685, 0.0337], ["C", "2i", 0.2157, 0.049, 0.4072], ["C", "2i", 0.2237, 0.3247, 0.2856], ["C", "2i", 0.2674, 0.2233, 0.1639], ["C", "2i", 0.3798, 0.4773, 0.3388], ["C", "2i", 0.3852, 0.5645, 0.8449], ["C", "2i", 0.4206, 0.4641, 0.7256], ["C", "2i", 0.4645, 0.2822, 0.102], ["H", "2i", 0.0447, 0.344, 0.4554], ["H", "2i", 0.037, 0.7398, 0.0376], ["H", "2i", 0.2067, 0.7078, 0.6709], ["H", "2i", 0.2012, 0.1488, 0.7506], ["H", "2i", 0.152, 0.103, 0.1204], ["H", "2i", 0.2826, 0.6619, 0.1177], ["H", "2i", 0.3679, -0.0115, 0.7858], ["H", "2i", 0.297, 0.3468, 0.6814], ["H", "2i", 0.3506, 0.5532, 0.4336], ["H", "2i", 0.372, 0.8772, 0.4403], ["O", "2i", 0.2146, 0.5349, 0.9286], ["O", "2i", 0.2139, 0.8927, 0.3867], ["O", "2i", 0.3891, 0.1552, 0.4803], ["O", "2i", 0.4616, 0.792, 0.0163]], "relaxed_in": "r²SCAN+rVV10", "before_relaxation": {"source": "a measured one from the Crystallography Open Database", "space_group": "P-1", "cell": {"a": 4.948, "b": 9.084, "c": 11.726, "alpha": 111.88, "beta": 91.75, "gamma": 95.6}, "sites": [["C", "2i", 0.0054, 0.0864, 0.3321], ["C", "2i", 0.0132, 0.2604, 0.3493], ["C", "2i", 0.181, 0.0279, 0.7418], ["C", "2i", 0.2208, 0.6832, 0.0283], ["C", "2i", 0.222, 0.0469, 0.4036], ["C", "2i", 0.2353, 0.317, 0.2809], ["C", "2i", 0.2919, 0.217, 0.162], ["C", "2i", 0.3771, 0.4693, 0.3355], ["C", "2i", 0.3781, 0.5688, 0.8418], ["C", "2i", 0.4246, 0.47, 0.7256], ["C", "2i", 0.486, 0.278, 0.1036], ["H", "2i", 0.0429, 0.3269, 0.4383], ["H", "2i", 0.0433, 0.7266, 0.0399], ["H", "2i", 0.1661, 0.722, 0.6799], ["H", "2i", 0.1766, 0.1355, 0.7493], ["H", "2i", 0.2006, 0.1118, 0.1232], ["H", "2i", 0.2734, 0.6622, 0.1025], ["H", "2i", 0.3184, 0.0019, 0.7871], ["H", "2i", 0.3289, 0.3659, 0.6875], ["H", "2i", 0.3396, 0.535, 0.4165], ["H", "2i", 0.368, 0.884, 0.437], ["O", "2i", 0.1988, 0.5379, 0.9212], ["O", "2i", 0.2179, 0.8926, 0.3844], ["O", "2i", 0.3912, 0.1518, 0.4767], ["O", "2i", 0.4233, 0.7963, 0.0116]]}}, "measured": ["Measured at 113 K: a = 4.948 Å, b = 9.084 Å, c = 11.726 Å, α = 111.88°, β = 91.75° and γ = 95.60° (Acta Crystallographica E, 2007; COD 2212203). The relaxed volume is 6.4% smaller. In the measured cell, the relaxed fractional coordinates put every atom but H within 0.21 Å of its measured place, and every H within 0.29 Å. A measured place of H is often rough, above all where it was found with X-rays, which hardly see H and put it too near the atom that it is bonded to."], "notes_on_the_results": {"notes": ["DFT reaches this structure both by itself and after a learned potential has taken the relaxation's first steps. No distortion of lower symmetry was looked for, except any that an order of spins or orbitals brings, so the crystal may be unstable against one.", "Its volume ends 6% smaller than in the measured structure from which it began. The calculation leaves out thermal and zero-point expansion.", "The strongest bonds, judged by their lengths, form separate C₁₁H₁₀O₄ groups, and the shortest contact between those is H–O at 1.56 Å. Between atoms other than H it is O–O at 2.57 Å.", "No moments survive from a start with parallel spins.", "The band gap is indirect, from the zone-boundary point k = (0.5, 0, 0) to the zone-boundary point k = (0, 0, 0.5). The least direct gap lies at the zone-boundary point k = (0.5, 0, 0). Here k is in the reciprocal axes of the conventional cell."]}, "run_times": {"relaxation_and_ground_state": ["The learned potential PET-MAD, first guess at the structure, which DFT may not use (50 atoms): 29 s on 4 vCPUs (Intel Xeon).", "r²SCAN+rVV10 single point, 2 runs (50 atoms, 24 k-points, spin-polarised): 12 to 14 s each on 16 vCPUs (AMD EPYC).", "r²SCAN+rVV10 relaxation, 5 runs (50 atoms): from 11 s (24 k-points, 2 steps) to 25 s (24 k-points, 15 steps) on 16 vCPUs (AMD EPYC), summing to 92 s.", "r²SCAN+rVV10 single point with band energies, 2 runs (50 atoms, 24 k-points): 12 s (bands at 30 k-points) and 14 s (bands at 115 k-points) on 16 vCPUs (AMD EPYC).", "Together these used 40 vCPU-minutes."]}}